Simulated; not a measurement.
{"formula": "BiMg2AlO6", "space_group": "R3", "property": "effective masses", "method": {"name": "r²SCAN without spin–orbit coupling or phonons, as the bare bands' conductivity masses, averaged over each edge's carriers at 300 K", "program": "The DFT code and BoltzTraP2 26.3.1", "known_error": "We have no test on bands as narrow as its holes', whose masses depend strongly on the functional, and whose real carriers often hop as small polarons, while in our tests the electrons' masses of 12 semiconductors were 8% off HSE06's."}, "notes": ["A carrier's mass is the harmonic mean over directions.", "The distance to the next band is the least at one k-point, among the states within 0.1 eV of the edge.", "Spin–orbit coupling on its heavy atoms can change the masses markedly.", "Coordinates of k are in the reciprocal axes of the conventional cell.", "The remaining notes are on the crystal's structure and ground state.", "The gap in r²SCAN is typically 20 to 30% too narrow, by our tests."], "values": {"electron_mass_mₑ": 0.48, "electron_masses_by_direction_mₑ": {"in the ab plane": 0.5, "along c": 0.44}, "electron_density_of_states_mass_mₑ": 0.45, "effective_density_of_conduction_states_at_300_K_per_cm3": 7.7e+18, "conduction_bottom_at": "Γ", "distance_to_the_next_conduction_band_eV": "over 5", "hole_mass_mₑ": 4.1, "hole_masses_by_direction_mₑ": {"in the ab plane": 4.6, "along c": 3.4}, "hole_density_of_states_mass_mₑ": 10, "effective_density_of_valence_states_at_300_K_per_cm3": 8.3e+20, "valence_top_at": "near k = (0.14, 0.14, 0)", "distance_to_the_next_valence_band_eV": 0.0}, "structure": {"cell": {"a": 5.16, "c": 13.778}, "sites": [["Bi", "3a", 0, 0, 0], ["Mg", "3a", 0, 0, 0.2084], ["Mg", "3a", 0, 0, 0.7125], ["Al", "3a", 0, 0, 0.5014], ["O", "9b", 0.0078, 0.641, 0.7715], ["O", "9b", 0.0443, 0.3807, 0.2651]], "relaxed_in": "r²SCAN", "starting_structure": "a calculated one from the Alexandria database"}, "ground_state": {"method": "r²SCAN", "program": "dft", "energy_above_hull_meV_per_atom": 50, "magnetic_order": "none"}, "notes_on_the_results": {"notes": ["Electrons, whose edge lies at Γ: 0.50 mₑ in the ab plane and 0.44 along c, with a harmonic mean of 0.48. Their density-of-states mass, with all bands and valleys, is 0.45 mₑ. At the edge's own wavevector, the next band lies 5.66 eV higher. Among the states within 0.1 eV of the edge, that vertical distance falls to about 5.46 eV."]}, "run_times": {"this_property": ["r²SCAN single point with band energies, 2 runs (10 atoms, 98 k-points): 6 s (bands at 1 k-point) and 10 s (bands at 78 k-points) on 4 vCPUs (AMD EPYC).", "r²SCAN single point with band energies, 4 runs (10 atoms, 98 k-points): from 8 s to 12 s (both of those: bands at 320 k-points) on 16 vCPUs (AMD EPYC), summing to 42 s.", "BoltzTraP2, band interpolation and Boltzmann transport (10 atoms, 6 bands, 606 irreducible k-points): 12 s on 4 vCPUs (AMD EPYC).", "Together these used 13 vCPU-minutes."]}}